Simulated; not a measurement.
{"material": "ZnO with Mg on 25% of the cation sites, with the dopants in quasi-random arrangement 2, stress-free", "wanted": "its permittivity, stiffness and piezoelectric constants", "series": ["ZnO with 12 Mg on cation sites, in a cell of 48 formula units, stress-free: the dopants' arrangement changes", "ZnO with n Mg on cation sites, in a cell of 48 formula units, with the dopants in quasi-random arrangement 2, stress-free: the number n changes"], "method": "Plane-wave PAW DFT in our DFT code, at 0 K, in a neutral periodic cell of 48 formula units, Zn36Mg12O48, with a smooth cutoff centred at 570 eV (510 in HSE06). Structures were searched with the learned potential PET-MAD, and relaxed on the forces of r²SCAN+rVV10. The cations are in one fixed quasi-random arrangement. The cell's a and c are relaxed, and it keeps its hexagonal shape. Values in r²SCAN, PBEsol, LDA and HSE06 are each relaxed again in that functional, on its own lattice. Gaps are between the last filled and the first empty level on four k-points that include Γ, after a search for lower electronic states. Optical permittivities and Born charges are by perturbation theory, on k-points that our DFT code refines. The ions' harmonic response, the stiffness and the Berry phases are by finite differences on a shifted 2×2×2 k-mesh, and in HSE06 on those four points.", "definitions": "Permittivities are relative and at fixed strain, stiffnesses are at fixed field, and piezoelectric constants are the proper ones. All are those of one domain, with no part from moving walls, hopping defects or a change of phase. Axis 3 is c, from a cation to the anion that it bonds along c, and the tensors are averaged about it. d33f = e33/C33 and e31f = e31 − e33·C13/C33 are a clamped film's, kt² = e33²/(e33² + ε₀·ε33·C33), and the sound speed is the longitudinal one at open circuit. The effective polar frequency is that at which one vibration with all the Born charges' strength would give the ions' part of the permittivity. The shifts are means along axis 3, for a field or a strain along it, and linearity is tested only there. Coordinations are Hoppe's effective ones.", "known_errors": ["Mean errors of r²SCAN+rVV10 against measurements at room temperature, with marks that were set beforehand: undoped wurtzites' stiffness, 5% on 15 values (mark 10%); undoped wurtzites' piezoelectric constants, 17% on 6 values (mark 20%); undoped wurtzites' static permittivity, 8% on 5 values (mark 15%); d33 in wurtzite alloys other than AlScN, 57% on 4 values (mark 30%), which misses; their gain in d33, 37% on 6 changes with doping (mark 50%); wurtzites' optical permittivity, 12% on 11 values (mark 10%) and 37% on 5 changes with doping (mark 50%), which misses.", "For ZnO and its alloys alone, the sizes were off by these amounts: static permittivity +12 to +18% (2 values); constants e +9 to +43% (3 values); constants d +71 to +122% (2 values); stiffness −19 to +14% (5 values); optical permittivity +13 to +20% (7 values).", "Most alloys' measured values are films' or resonators', and laboratories differ by up to about half, so that error may not all be the method's. Strained films, GaN's piezoelectric constants and hosts other than AlN, GaN and ZnO weren't checked against measurements.", "Against denser k-meshes, in three alloys, the semilocal permittivities, stiffnesses and e33 moved by 0.2% at most, and the shears' e by under 2%.", "In 8 polar cells VASP, along our DFT code's patterns of shifts, differed on average by 12.6% in the ions' part of ε33, 1.2% in e33 and 0.3% in C33.", "In 12 nitride alloys, the standard deviation between two or three quasi-random arrangements was 0 to 8% in e33, 1 to 12% in d33f and 0 to 5% in ε33."], "phases": {"wurtzite": {"static_permittivity_33": {"r²SCAN+rVV10": 8.5, "r²SCAN": 8.6, "PBEsol": 9.38, "LDA": 8.81, "HSE06": 8.29}, "static_permittivity_11": {"r²SCAN+rVV10": 7.57, "r²SCAN": 7.66, "PBEsol": 8.39, "LDA": 7.92, "HSE06": 7.3}, "optical_permittivity_33": {"r²SCAN+rVV10": 3.88, "r²SCAN": 3.84, "PBEsol": 4.4, "LDA": 4.28, "HSE06": 3.48}, "optical_permittivity_11": {"r²SCAN+rVV10": 3.8, "r²SCAN": 3.77, "PBEsol": 4.31, "LDA": 4.19, "HSE06": 3.42}, "e33_C_per_m2": {"r²SCAN+rVV10": 1.41, "r²SCAN": 1.35, "PBEsol": 1.34, "LDA": 1.4, "HSE06": 1.27}, "e31_C_per_m2": {"r²SCAN+rVV10": -0.66, "r²SCAN": -0.63, "PBEsol": -0.64, "LDA": -0.67, "HSE06": -0.58}, "e15_C_per_m2": {"r²SCAN+rVV10": -0.5, "r²SCAN": -0.47, "PBEsol": -0.48, "LDA": -0.51, "HSE06": -0.43}, "d33_pm_per_V": {"r²SCAN+rVV10": 14.3, "r²SCAN": 13.2, "PBEsol": 13.7, "LDA": 13.6, "HSE06": 11.6}, "d31_pm_per_V": {"r²SCAN+rVV10": -6.7, "r²SCAN": -6.2, "PBEsol": -6.5, "LDA": -6.6, "HSE06": -5.4}, "d15_pm_per_V": {"r²SCAN+rVV10": -12.2, "r²SCAN": -11.2, "PBEsol": -12.2, "LDA": -12.5, "HSE06": -9.4}, "d33f_pm_per_V": {"r²SCAN+rVV10": 6.89, "r²SCAN": 6.63, "PBEsol": 6.78, "LDA": 6.52, "HSE06": 6.23}, "e31f_C_per_m2": {"r²SCAN+rVV10": -1.43, "r²SCAN": -1.34, "PBEsol": -1.34, "LDA": -1.44, "HSE06": -1.21}, "thickness_coupling_kt2_percent": {"r²SCAN+rVV10": 11.4, "r²SCAN": 10.5, "PBEsol": 9.8, "LDA": 10.5, "HSE06": 9.7}, "C33_GPa": {"r²SCAN+rVV10": 204, "r²SCAN": 203, "PBEsol": 197, "LDA": 215, "HSE06": 204}, "C11_GPa": {"r²SCAN+rVV10": 208, "r²SCAN": 207, "PBEsol": 198, "LDA": 215, "HSE06": 210}, "C12_GPa": {"r²SCAN+rVV10": 126, "r²SCAN": 122, "PBEsol": 117, "LDA": 131, "HSE06": 116}, "C13_GPa": {"r²SCAN+rVV10": 112, "r²SCAN": 107, "PBEsol": 104, "LDA": 117, "HSE06": 101}, "C44_GPa": {"r²SCAN+rVV10": 41, "r²SCAN": 42, "PBEsol": 39, "LDA": 41, "HSE06": 46}, "sound_speed_along_c_km_per_s": {"r²SCAN+rVV10": 6.76, "r²SCAN": 6.74, "PBEsol": 6.61, "LDA": 6.8, "HSE06": 6.74}, "gap_eV": {"r²SCAN+rVV10": 1.82, "r²SCAN": 1.86, "PBEsol": 1.29, "LDA": 1.39, "HSE06": 3.1}, "lattice_constants_A": {"r²SCAN+rVV10": [3.235, 5.169], "r²SCAN": [3.244, 5.185], "PBEsol": [3.24, 5.189], "LDA": [3.2, 5.129], "HSE06": [3.253, 5.193]}, "what_explains_them_in_r²SCAN+rVV10": {"c_over_a": 1.598, "mean_u": 0.3821, "least_and_most_buckling_of_a_column_A": [0.6, 0.62], "volume_per_cation_site_A3": 23.42, "density_g_per_cm3": 5.041, "by_element": {"Zn": {"coordination": 4.0, "bond_A": 1.97, "bader_charge_e": 1.28, "born_charge_11_33_e": [2.03, 2.08], "shift_against_O_pm_per_MV_per_cm": 0.3, "shift_against_O_pm_per_percent_of_strain": 1.35}, "Mg": {"coordination": 4.0, "bond_A": 1.96, "bader_charge_e": 1.74, "born_charge_11_33_e": [1.9, 1.97], "shift_against_O_pm_per_MV_per_cm": 0.25, "shift_against_O_pm_per_percent_of_strain": 1.47}, "O": {"coordination": 4.0, "bond_A": 1.967, "bader_charge_e": -1.39, "born_charge_11_33_e": [-2.0, -2.05]}}, "effective_polar_frequency_11_33_per_cm": [432, 401], "ions'_part_of_the_permittivity_33": {"linear": 4.62, "between fields of ±1 MV/cm": 4.62}, "with_the_ions_clamped": {"e33_C_per_m2": -0.54, "C33_GPa": 299}, "ions'_part_of_e33_C_per_m2": {"linear": 1.95, "between strains of ±0.5%": 1.95}}}}, "changes": {"from": "ZnO with Mg on 25% of the cation sites, stress-free", "the wurtzite phase's static permittivity along c": {"r²SCAN+rVV10": 0.0, "r²SCAN": -0.01, "PBEsol": -0.01, "LDA": 0.0, "HSE06": 0.0, "methods_agree_on_the_sign": "too close to tell"}, "the wurtzite phase's e33, in C/m²": {"r²SCAN+rVV10": 0.0, "r²SCAN": 0.0, "PBEsol": 0.0, "LDA": 0.0, "HSE06": 0.0, "methods_agree_on_the_sign": "too close to tell"}, "the wurtzite phase's d33 with its plane clamped, in pm/V": {"r²SCAN+rVV10": -0.01, "r²SCAN": 0.0, "PBEsol": -0.01, "LDA": -0.01, "HSE06": -0.01, "methods_agree_on_the_sign": "too close to tell"}, "the wurtzite phase's thickness coupling kt², in %": {"r²SCAN+rVV10": 0.0, "r²SCAN": 0.0, "PBEsol": -0.1, "LDA": 0.0, "HSE06": 0.0, "methods_agree_on_the_sign": "too close to tell"}, "the wurtzite phase's C33, in GPa": {"r²SCAN+rVV10": 0, "r²SCAN": 0, "PBEsol": 0, "LDA": 0, "HSE06": 0, "methods_agree_on_the_sign": "too close to tell"}}, "r²SCAN+rVV10_structure_of_the_wurtzite_phase": {"cell_A": [[9.705, 0.0, 0.0], [0.0, 11.206, 0.0], [0.0, 0.0, 10.338]], "fractional_positions": {"Zn": "0.9999 0.9998 0.9997; 0.1673 0.2505 0.9989; 0.0009 0.1667 0.2488; 0.1670 0.4183 0.2497; 0.9988 0.9990 0.4996; 0.1667 0.2508 0.4988; 0.0008 0.1671 0.7495; 0.1667 0.4164 0.7507; 0.1660 0.7504 0.9987; 0.9996 0.6657 0.2493; 0.1661 0.9170 0.2504; 0.9999 0.5002 0.5010; 0.1663 0.7498 0.4990; 0.0010 0.6683 0.7499; 0.1666 0.9177 0.7499; 0.3346 0.1676 0.2501; 0.4988 0.2517 0.5021; 0.3325 0.1665 0.7511; 0.5008 0.4161 0.7517; 0.3324 0.6656 0.2503; 0.4996 0.9171 0.2530; 0.3331 0.5002 0.5018; 0.3350 0.6685 0.7510; 0.6642 0.0004 0.9998; 0.8319 0.2484 0.0000; 0.6646 0.1666 0.2511; 0.8341 0.4169 0.2494; 0.6669 0.9989 0.5008; 0.8346 0.2498 0.4990; 0.8332 0.4152 0.7498; 0.6669 0.5004 0.9998; 0.8332 0.7484 0.9998; 0.6683 0.6656 0.2515; 0.6671 0.4985 0.5005; 0.8343 0.7503 0.5004; 0.8333 0.9165 0.7504", "Mg": "0.9988 0.4988 0.9983; 0.3327 0.0003 0.0004; 0.5011 0.2499 0.9989; 0.4995 0.4168 0.2503; 0.3321 0.0017 0.4998; 0.3323 0.5011 0.9981; 0.5012 0.7512 0.0018; 0.5000 0.7491 0.4996; 0.4999 0.9161 0.7498; 0.6690 0.1658 0.7482; 0.8329 0.9168 0.2484; 0.6674 0.6654 0.7494", "O": "0.9992 0.9998 0.1908; 0.1671 0.2508 0.1907; 0.0007 0.1660 0.4402; 0.1666 0.4175 0.4409; 0.9996 0.0001 0.6908; 0.1671 0.2503 0.6901; 0.0001 0.1668 0.9407; 0.1662 0.4176 0.9414; 0.0000 0.4998 0.1883; 0.1664 0.7501 0.1907; 0.0000 0.6663 0.4405; 0.1670 0.9171 0.4415; 0.9999 0.5005 0.6922; 0.1677 0.7506 0.6905; 0.0000 0.6654 0.9411; 0.1670 0.9173 0.9410; 0.3333 0.0002 0.1910; 0.5003 0.2513 0.1892; 0.3336 0.1673 0.4411; 0.4995 0.4172 0.4402; 0.3342 0.0000 0.6902; 0.5012 0.2492 0.6933; 0.3344 0.1664 0.9422; 0.4989 0.4167 0.9432; 0.3343 0.4997 0.1886; 0.5006 0.7500 0.1924; 0.3337 0.6665 0.4414; 0.4981 0.9162 0.4443; 0.3339 0.5005 0.6931; 0.5023 0.7501 0.6903; 0.3348 0.6678 0.9424; 0.4978 0.9163 0.9402; 0.6661 0.9999 0.1915; 0.8326 0.2494 0.1913; 0.6659 0.1668 0.4428; 0.8341 0.4164 0.4405; 0.6662 0.9996 0.6920; 0.8341 0.2494 0.6900; 0.6659 0.1664 0.9383; 0.8329 0.4157 0.9410; 0.6661 0.4994 0.1916; 0.8333 0.7504 0.1911; 0.6668 0.6662 0.4430; 0.8328 0.9164 0.4385; 0.6669 0.4994 0.6914; 0.8332 0.7497 0.6914; 0.6655 0.6670 0.9396; 0.8323 0.9164 0.9423"}}, "run_times": ["one phase's search with PET-MAD, and its r²SCAN+rVV10 relaxations in our DFT code (96 atoms): 57 s on 16 vCPUs (AMD EPYC).", "one phase's search with PET-MAD, and its r²SCAN+rVV10 relaxations in our DFT code (96 atoms): 120 s on 8 vCPUs (Intel Xeon).", "r²SCAN+rVV10 relaxations and responses to fields and strains, for 1 phase, in our DFT code (96 atoms): 2,629 s on 16 vCPUs (AMD EPYC).", "the phases relaxed again in r²SCAN, in our DFT code, with steps from PET-MAD (96 atoms): 48 s on 8 vCPUs (AMD EPYC).", "r²SCAN relaxations and responses to fields and strains, for 1 phase, in our DFT code (96 atoms): 4,092 s on 16 vCPUs (Intel Xeon).", "the phases relaxed again in PBEsol, in our DFT code, with steps from PET-MAD (96 atoms): 42 s on 8 vCPUs (AMD EPYC).", "PBEsol relaxations and responses to fields and strains, for 1 phase, in our DFT code (96 atoms): 4,729 s on 16 vCPUs (AMD EPYC 9755).", "the phases relaxed again in LDA, in our DFT code, with steps from PET-MAD (96 atoms): 48 s on 8 vCPUs (Intel Xeon).", "LDA relaxations and responses to fields and strains, for 1 phase, in our DFT code (96 atoms): 4,339 s on 16 vCPUs (AMD EPYC 9755).", "HSE06 relaxations and responses to fields and strains, for 1 phase, in our DFT code (96 atoms): 8,718 s on 16 vCPUs (AMD EPYC)."]}